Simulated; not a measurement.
{"formula": "C6H12FeN8O8", "space_group": "P-1", "property": "magnetic ground state among collinear orders", "method": {"name": "r²SCAN+rVV10", "program": "dft", "known_error": "On insulators without a U in our tests, it told rightly whether a magnet has a net moment or is an antiferromagnet in 124 of 135, missed measured ordered moments by 0.4 μB on average, and gave an order to 9 of 22 that really have none. Its competing phases and elements may have used one too. Put on one zero, their energies agreed within 0.13 meV per atom in nine of ten, but about one magnetic run in fifty ended in another state."}, "notes": ["The gap in r²SCAN+rVV10 is typically 20 to 30% too narrow, by our tests."], "caution": "Some of these results are doubtful; see the notes after them.", "structure": {"cell": {"a": 6.52, "b": 6.706, "c": 8.409, "alpha": 109.97, "beta": 89.68, "gamma": 107.39}, "sites": [["Fe", "1a", 0, 0, 0], ["C", "2i", 0.1384, 0.6901, 0.1041], ["C", "2i", 0.1464, 0.4863, 0.1027], ["C", "2i", 0.1182, 0.2045, 0.3826], ["O", "2i", 0.3194, 0.6101, 0.5243], ["O", "2i", 0.3126, 0.0683, 0.9848], ["O", "2i", 0.3615, 0.5623, 0.7654], ["O", "2i", 0.4199, 0.068, 0.6873], ["N", "2i", 0.0072, 0.2929, -0.0015], ["N", "2i", 0.0575, 0.1221, 0.2381], ["N", "2i", 0.1782, 0.2709, 0.5456], ["N", "2i", 0.2906, 0.4911, 0.6139], ["H", "2i", 0.2532, 0.8417, 0.189], ["H", "2i", 0.266, 0.4804, 0.188], ["H", "2i", 0.3584, 0.0798, 0.8732], ["H", "2i", 0.3258, 0.1246, 0.6366], ["H", "2i", 0.3837, 0.9087, 0.6206], ["H", "2i", 0.4157, 0.1856, 0.0767]], "relaxed_in": "r²SCAN+rVV10", "starting_structure": "a measured one from the Crystallography Open Database"}, "values": {"magnetic_order": "none", "kind_of_order_is_decided_in_this_method": true, "net_moment_μB_per_formula_unit": 0.0, "list_of_orders": [{"order": "spins opposed in all of the Fe–Fe pairs at 6.52 Å, all at 6.71 Å and all at 8.41 Å (3.4 μB on Fe)", "energy_meV_per_magnetic_atom": -5.8}, {"order": "spins opposed in none of the Fe–Fe pairs at 6.52 Å, all at 6.71 Å and none at 8.41 Å (3.4 μB on Fe)", "energy_meV_per_magnetic_atom": -4.7}, {"order": "spins opposed in all of the Fe–Fe pairs at 6.52 Å, none at 6.71 Å and none at 8.41 Å (3.4 μB on Fe)", "energy_meV_per_magnetic_atom": -1.3}, {"order": "spins opposed in none of the Fe–Fe pairs at 6.52 Å, none at 6.71 Å and all at 8.41 Å (3.4 μB on Fe)", "energy_meV_per_magnetic_atom": -0.4}, {"order": "parallel spins (3.4 μB on Fe)", "energy_meV_per_magnetic_atom": 0}]}, "ground_state": {"method": "r²SCAN+rVV10", "program": "dft", "energy_above_hull_meV_per_atom": 387}, "notes_on_the_results": {"notes": ["By their coarse meshes of k-points, the list's energies can be several meV off.", "Its volume ends 12% smaller and its cell's b ends 7% shorter than in the measured structure from which it began. The calculation leaves out thermal and zero-point expansion.", "An atom of Fe has a shortest bond of 1.88 Å, against 2.08 in the starting structure. So it may have ended in a lower spin state than the real crystal's, and then the structure, moments and gap aren't the real one's.", "This is the lowest state found from 18 collinear starts. The list's distances and energies, per Fe, are from rougher runs with fewer k-points, on one structure close to the final one. With the two compared states relaxed and with the full k-points, this state lies 244 meV per Fe below parallel spins."]}}